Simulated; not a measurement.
{"formula": "CrFe6Al3", "space_group": "P2_1/m", "property": "magnetic ground state among collinear orders", "method": {"name": "r²SCAN", "program": "dft", "known_error": "On metals of V to Ni other than oxides and halides in our tests, it told rightly whether a magnet has a net moment or is an antiferromagnet in 82 of 96, made strong magnets' net moments 14% too large on average, and gave moments to 13 of 22 that have no magnetic order. Its competing phases and elements may have used any of our builds. Put on one zero, their energies agreed within 0.13 meV per atom in nine of ten, but about one magnetic run in fifty ended in another state."}, "notes": ["The moments are spins alone, and a site's is that within a sphere whose radius is about 0.4 of its atom's shortest bond.", "A label such as Fe1 counts that element's sites, in the structure's order.", "r²SCAN puts the magnetic metals Cr, Fe and Co too low in energy beside many of their compounds, so one that has been made can seem unstable, most of all where that element is among its competing phases.", "Plain r²SCAN's moments in the antiferromagnetic metals that we tested were about right where the measured ones are large, but 1 to 2 μB too high where those are about 2 μB or less. Plain r²SCAN also gives moments, small or large, to many metals that have no magnetic order."], "caution": "Some of these results are doubtful; see the notes after them.", "values": {"magnetic_order": "antiferromagnetic", "kind_of_order_is_decided_in_this_method": false, "net_moment_μB_per_formula_unit": 0.0, "site_moments_μB": {"Cr": [2.87, -2.87], "Fe1": [2.32, -2.32], "Fe2": [2.51, -2.51], "Fe3": [2.42, -2.42], "Fe4": [2.45, -2.45], "Fe5": [2.65, -2.65], "Fe6": [2.6, -2.6], "Al1": [0.09, -0.09]}, "list_of_orders": [{"order": "the ground state's order (spins opposed in none of the Fe2–Fe5 pairs at 2.50 Å, all of the Cr–Fe2 pairs at 2.51 Å, all of the Fe3–Fe3 pairs at 2.61 Å, none of the Fe3–Fe5 pairs at 2.62 Å and none of the Fe5–Fe6 pairs at 2.63 Å)", "energy_meV_per_magnetic_atom": -9.4}, {"order": "spins opposed in none of the Fe2–Fe5 pairs at 2.50 Å, all of the Cr–Fe2 pairs at 2.51 Å, none of the Fe3–Fe3 pairs at 2.61 Å, none of the Fe3–Fe5 pairs at 2.62 Å and all of the Fe5–Fe6 pairs at 2.63 Å", "energy_meV_per_magnetic_atom": -8.8}, {"order": "Cr opposed to Fe (spins opposed in none of the Fe2–Fe5 pairs at 2.50 Å, all of the Cr–Fe2 pairs at 2.51 Å, none of the Fe3–Fe3 pairs at 2.61 Å, none of the Fe3–Fe5 pairs at 2.62 Å and none of the Fe5–Fe6 pairs at 2.63 Å)", "energy_meV_per_magnetic_atom": -7.3}, {"order": "spins opposed in none of the Fe2–Fe5 pairs at 2.50 Å, all of the Cr–Fe2 pairs at 2.51 Å, none of the Fe3–Fe3 pairs at 2.61 Å, all of the Fe3–Fe5 pairs at 2.62 Å and none of the Fe5–Fe6 pairs at 2.63 Å", "energy_meV_per_magnetic_atom": 0}, {"order": "spins opposed in all of the Fe2–Fe5 pairs at 2.50 Å, none of the Cr–Fe2 pairs at 2.51 Å, none of the Fe3–Fe3 pairs at 2.61 Å, all of the Fe3–Fe5 pairs at 2.62 Å and none of the Fe5–Fe6 pairs at 2.63 Å", "energy_meV_per_magnetic_atom": 79}]}, "structure": {"cell": {"a": 7.961, "b": 3.754, "c": 8.366, "beta": 94.16}, "sites": [["Cr", "2e", 0.0484, 0.25, 0.3949], ["Fe", "2e", 0.1477, 0.25, 0.6938], ["Fe", "2e", 0.3456, 0.25, 0.2976], ["Fe", "2e", 0.5577, 0.25, 0.8926], ["Fe", "2e", 0.7536, 0.25, 0.5076], ["Fe", "2e", 0.8524, 0.25, 0.8057], ["Fe", "2e", 0.9499, 0.25, 0.102], ["Al", "2e", 0.2473, 0.25, -0.0006], ["Al", "2e", 0.4497, 0.25, 0.5988], ["Al", "2e", 0.6509, 0.25, 0.2015]], "relaxed_in": "r²SCAN", "starting_structure": "a calculated one from the Alexandria database"}, "ground_state": {"method": "r²SCAN", "program": "dft", "energy_above_hull_meV_per_atom": 142}, "notes_on_the_results": {"notes": ["By their coarse meshes of k-points, the list's energies can be several meV off.", "The magnetic order is undecided, since the lowest states are too close to rank with confidence. One of them has a net moment of 10.6 μB per formula unit, and the values are for another. Spins are opposed in all of the Cr–Fe6 pairs at 2.52 Å and in all of the Cr–Fe1 pairs at 2.52 Å.", "This is the lowest state found from 66 collinear starts. The list's distances and energies, per Cr or Fe atom, are from rougher runs with fewer k-points, on the structure relaxed from parallel spins. With the two compared states relaxed and with the full k-points, this state lies 21 meV per Cr or Fe atom below the state that parallel spins led to. Some spins of a parallel start turned over by themselves, so there is no relaxed parallel state to compare with. The list leaves out further states, from +18.8 up.", "This order ends lower than in the list, after a relaxation that strains the crystal by up to 1.9% and shifts atoms by up to 0.13 Å."]}}